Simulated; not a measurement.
{"formula": "Ca2Cu3O5", "space_group": "Cmmm", "property": "band gap", "method": {"name": "HSE06, without phonons or spin–orbit coupling", "program": "dft", "known_error": "In our tests on nine magnetic oxides of copper, HSE06's gap was always wider than the measured one, by 1.4 eV on average."}, "notes": ["Whether the gap is direct is judged in the zone of the magnetic cell, which is twice as large as the crystal's primitive cell and folds its bands.", "Excitations within a partly filled d shell can absorb light far below this gap.", "The remaining notes are on the crystal's structure and ground state.", "r²SCAN can choose the wrong magnetic order, or give one to a crystal that really has none."], "caution": "The crystal's structure or ground state is in some doubt; see the notes after the results.", "structure": {"cell": {"a": 3.857, "b": 19.075, "c": 3.193}, "sites": [["Ca", "4i", 0, 0.1005, 0], ["Cu", "2c", 0.5, 0, 0.5], ["Cu", "4j", 0, 0.3004, 0.5], ["O", "2d", 0, 0, 0.5], ["O", "4j", 0, 0.2, 0.5], ["O", "4j", 0, 0.3999, 0.5]], "relaxed_in": "r²SCAN", "starting_structure": "a calculated one, made by putting other elements into a structure from the Materials Project or the Crystallography Open Database and relaxing it with the learned potential PET-OMat"}, "values": {"band_gap_eV": 2.77, "gap_type": "indirect", "least_direct_gap_eV": 3.33, "sizes_of_the_largest_moments_within_atomic_spheres_μB": {"Cu": 0.67}}, "ground_state": {"method": "r²SCAN", "program": "dft", "energy_above_hull_meV_per_atom": 28, "band_gap_eV": 0.66, "magnetic_order": "antiferromagnetic"}, "notes_on_the_results": {"notes": ["The remaining notes are on the crystal's structure and ground state.", "Learned potentials relaxed some other structures of this formula and put them higher, and DFT didn't calculate them, so one may still be lower."]}, "run_times": {"this_property": ["HSE06 single point with band energies (20 atoms, 32 k-points, bands at 2 k-points, spin-polarised): 4.1 min on 16 vCPUs (AMD EPYC)."]}}